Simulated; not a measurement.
{"formula": "PtBrCl3", "space_group": "Cc", "property": "spin–orbit splittings at the band edges", "method": {"name": "r²SCAN with spin–orbit coupling", "program": "dft", "known_error": "In our tests on 11 semiconductors with no atom heavier than tellurium, r²SCAN's split-off energies were typically 5% under the measured ones (in Carrier and Wei, arXiv:cond-mat/0403409), while its gaps are usually too narrow, and its spin splittings have had only one test against measurement (Sakano et al., arXiv:1205.3005)."}, "notes": ["The bands, and so the gap, were made self-consistent with spin–orbit coupling, with no atom moved.", "Coordinates of k are in the reciprocal axes of the conventional cell.", "The remaining notes are on the crystal's structure and ground state.", "In our tests on compounds of Rh, Ir, Pd, Pt or Au with oxygen or a halogen, the gap in r²SCAN+rVV10 was typically 30 to 50% narrower than HSE06's, which may itself be too wide."], "caution": "Some of these results are doubtful; see the notes after them.", "structure": {"cell": {"a": 6.995, "b": 14.12, "c": 6.058, "beta": 124.44}, "sites": [["Pt", "4a", 0, 0.061, 0], ["Br", "4a", 0.2488, 0.1802, 0.9995], ["Cl", "4a", 0.2259, 0.0592, 0.4679], ["Cl", "4a", 0.2694, 0.3265, 0.5083], ["Cl", "4a", 0.2716, 0.4394, 0.0331]], "relaxed_in": "r²SCAN+rVV10", "starting_structure": "a calculated one from the Alexandria database"}, "values": {"r²SCAN_gap_without_the_coupling_eV": 1.26, "r²SCAN_gap_with_the_coupling_eV": 1.22, "valence_top_at": "near k = (0.19, 1, −0.06)", "conduction_bottom_at": "near k = (0.17, 0.98, 0.19)", "valence_spin_splitting_meV": 49, "valence_spin_splitting_coefficient_α_eV_Å": 0.13, "conduction_spin_splitting_meV": 12}, "ground_state": {"method": "r²SCAN+rVV10", "program": "dft", "energy_above_hull_meV_per_atom": 12, "magnetic_order": "none"}, "notes_on_the_results": {"notes": ["r²SCAN's gap with the coupling, 1.22 eV, is well under HSE06's with spin–orbit coupling, 2.13, which can make the spin splittings many times too large.", "Without the coupling, the valence edge at the zone-boundary point k = (0, 1, 0) has three levels within 318 meV. With it, the second pair of levels there lies 218 meV lower than the first, and the third 412 meV lower. The closest fit to one threefold level has a split-off energy of 206 meV. That doesn't count as a value, since levels so far apart may be unrelated, and fit by chance.", "Without the coupling, the conduction edge isn't a threefold level that lies clear of the other bands, so it gets no split-off energy.", "Spins at the valence edge: the band's two branches lie 49 meV apart. The edge lies 0.182 Å⁻¹ from the zone-boundary point k = (0, 1, 0), where time reversal makes them meet, and 12 meV higher than the band there. Near that point they part by 2αk, with a linear coefficient α of 0.13 eV Å roughly along [3 0 1] and next to nothing across it. The spins keep mostly to one axis, along [0 1 0]. Their component along it makes up 95% of their squared length, with each direction of k weighted by its splitting squared. Rashba's pattern makes up 63% of the spins' squared length, with the same weights.", "Spins at the conduction edge: the band's two branches lie 12 meV apart, with their spins along [0 1 0]. The edge is a valley away from the k-points at which time reversal makes them meet, so it has no linear coefficient. Of such points the band comes nearest to the edge at the zone-boundary point k = (0.5, 0.5, 0), 67 meV higher, near which its branches part by 2αk, with α of 0.09 eV Å roughly along [3 −1 1], under 0.05 roughly along [1 1 0], and next to nothing at right angles to both.", "The remaining notes are on the crystal's structure and ground state.", "The crystal's relaxation moved far from the starting structure."]}, "run_times": {"this_property": ["r²SCAN single point, 2 runs (10 atoms): 15 s (40 k-points) and 35 s (160 k-points) on 4 vCPUs (Intel Xeon).", "r²SCAN single point with band energies (10 atoms, 40 k-points, bands at 112 k-points): 13 s on 16 vCPUs (Intel Xeon).", "r²SCAN single point with band energies, 2 runs (10 atoms, 40 k-points): 25 s (bands at 37 k-points) and 31 s (bands at 42 k-points) on 4 vCPUs (Intel Xeon).", "r²SCAN+SOC single point with band energies (10 atoms, 40 k-points, with a search for the band edges over many further k-points): 82 s on 16 vCPUs (Intel Xeon).", "Together these used 32 vCPU-minutes."]}}